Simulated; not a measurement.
{"formula": "CuGaP2Cl4", "space_group": "Ccce", "property": "relaxed structure and formation energy", "method": {"name": "r²SCAN+rVV10", "program": "dft", "known_error": "On layered crystals in our tests, it missed measured formation enthalpies by 0.08 eV per atom and volumes by 1.9% on average. Its competing phases and elements may have used any of our builds. Put on one zero, their energies agreed within 0.13 meV per atom in nine of ten, but about one magnetic run in fifty ended in another state."}, "notes": ["A learned potential took the relaxation's first steps, and DFT finished it. No distortion of lower symmetry was looked for, except any that an order of spins or orbitals brings, so the crystal may be unstable against one.", "The hull is built from a list of measured and predicted phases of these elements, in the same method. Most of those were relaxed by a learned potential and then loosely by DFT, which in a few left the potential's cell as it was.", "In our tests the cohesive energies of 22 transition metals missed by 0.4 eV per atom on average, and a compound carries its elements' errors in proportion.", "A label such as Cl1 counts that element's sites, in the structure's order.", "Our list of phases has no other structure of this formula, so none was compared.", "r²SCAN binds monovalent Cu in halides too weakly against divalent Cu and the metal, by 0.3 to 0.5 eV for each Cu atom in our tests against measurement. So it makes the real CuCl, CuBr and CuI unstable, and halides with less Cu too stable.", "r²SCAN+rVV10 puts Cu's and Ag's filled d levels too high, so such a compound's gap is typically 1 to 2 eV too narrow, and can close."], "structure": {"origin_choice": 2, "cell": {"a": 10.989, "b": 11.326, "c": 12.477}, "sites": [["Cu", "8f", 0, 0.0205, 0.25], ["Ga", "8h", 0.25, 0, 0.0672], ["P", "16i", 0.0768, 0.1887, 0.3181], ["Cl", "16i", 0.1358, 0.1136, 0.9729], ["Cl", "16i", 0.1378, 0.1108, 0.677]], "relaxed_in": "r²SCAN+rVV10", "before_relaxation": {"source": "a measured one from the Crystallography Open Database", "space_group": "Ccce", "origin_choice": 2, "cell": {"a": 11.065, "b": 11.421, "c": 12.466}, "sites": [["Cu", "8f", 0, 0.0162, 0.25], ["Ga", "8h", 0.25, 0, 0.0666], ["P", "16i", 0.0757, 0.1894, 0.3175], ["Cl", "16i", 0.1362, 0.1119, 0.9723], ["Cl", "16i", 0.1401, 0.111, 0.6753]]}}, "values": {"formation_energy_eV_per_atom": -0.882, "energy_above_hull_meV_per_atom": 9, "cohesive_energy_eV_per_atom": 3.32, "band_gap_eV": 3.17, "gap_is_direct": false, "least_direct_gap_eV": 3.19, "density_g_per_cm3": 2.88, "volume_Å3_per_atom": 24.26, "magnetic_order": "none", "dimensions_of_bonding": 2, "is_polar": false, "nearest_neighbours_Å": {"Ga–Cl": 2.15, "P–P": 2.19, "Cu–P": 2.25}, "neighbours": {"Cu": "2 P at 2.25 Å and 2 Cl at 2.31 Å [CuP₂Cl₂, with angles of 64, 100, 117 and 130°]", "Ga": "4 Cl (2 at 2.15 and 2 at 2.23 Å) [GaCl₄ tetrahedron, angles 104 to 114°]", "P": "3 P (2 at 2.19 and 1 at 2.39 Å) and 1 Cu at 2.25 Å", "Cl1": "1 Ga at 2.15 Å", "Cl2": "1 Ga at 2.23 Å and 1 Cu at 2.31 Å (Ga–Cl–Cu 104°)"}, "shortest_distances_of_other_pairs_Å": {"Cu–Ga": 3.58}, "lowest_mixture_of_other_formulas": [{"formula": "CuGaCl4", "space_group": "P-42c", "share_of_atoms": 0.359, "formation_energy_eV_per_atom": -1.156, "structure_is_from": "the Materials Project"}, {"formula": "Cu2P7", "space_group": "C2/m", "share_of_atoms": 0.293, "formation_energy_eV_per_atom": -0.149, "structure_is_from": "the Materials Project"}, {"formula": "GaCl3", "space_group": "P2_1/c", "share_of_atoms": 0.261, "formation_energy_eV_per_atom": -1.366, "structure_is_by_analogy": true}, {"formula": "PCl3", "space_group": "P2_12_12_1", "share_of_atoms": 0.087, "formation_energy_eV_per_atom": -0.875, "structure_is_by_analogy": true}], "energy_above_that_mixture_meV_per_atom": 9}, "measured": ["Measured at 100 K: a = 11.065 Å, b = 11.421 Å and c = 12.466 Å (Forfar et al., Chemical Communications, 2012; COD 7107331). The relaxed volume is 1.4% smaller. In the measured cell, the relaxed fractional coordinates put every atom within 0.05 Å of its measured place.", "Measured: volume 24.62 Å³/atom (100 K, diffraction)."], "notes_on_the_results": {"notes": ["Through its 2 P and 2 Cl, Cu shares corners with 2 Ga. Through its 4 Cl, Ga shares corners with 2 Cu.", "The strongest bonds, judged by their lengths, form layers, and the shortest contact between those is Cu–Cl at 3.50 Å.", "The formation energy is relative to fcc Cu, α-Ga, black P (measured enthalpies usually start from red P or else from white P, which lies higher) and Cl₂ molecules.", "The GaCl₃ in the mixture lies 5 meV per atom below a measured form, which is in space group C2/m (COD 8103997).", "The relaxed crystal is itself among the listed phases, and the Materials Project or the COD lists a sample in its space group.", "No moments survive from a start with parallel spins.", "The band gap is indirect, from Γ to a point near k = (0.45, 0, 0). At their nearest, the two edges' k-points lie 0.26 Å⁻¹ apart. The least direct gap lies at a point near k = (0.35, 0, 0). Here k is in the reciprocal axes of the conventional cell."]}, "run_times": {"relaxation_and_ground_state": ["The learned potential PET-MAD, first guess at the structure, which DFT may not use (32 atoms): 11 s on 4 vCPUs (AMD EPYC).", "r²SCAN+rVV10 single point (32 atoms, 16 k-points, spin-polarised): 14 s on 16 vCPUs (AMD EPYC).", "r²SCAN+rVV10 relaxation, 2 runs (32 atoms): 20 s (75 k-points, 2 steps) and 24 s (16 k-points, 9 steps) on 16 vCPUs (AMD EPYC).", "r²SCAN+rVV10 single point with band energies, 3 runs (32 atoms, 16 k-points): from 10 s (bands at 6 k-points) to 22 s (bands at 41 k-points) on 16 vCPUs (AMD EPYC), summing to 47 s.", "Together these used 29 vCPU-minutes."]}}